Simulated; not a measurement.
{"formula": "KLuO2", "space_group": "R-3m", "property": "lattice thermal conductivity", "of": {"temperature_K": 600}, "method": {"name": "the phonons' Boltzmann equation with three-phonon, four-phonon and isotope scattering, and wave-like tunnelling between branches, on forces from r²SCAN", "program": "The DFT code, phono3py 4.13 and FourPhonon 1.3, with our own scripts for the force constants", "known_error": "In our test of r²SCAN near 300 K on 7 crystals with such strongly damped phonons, it was typically a factor of 1.4 from the measured value, and mostly too low."}, "notes": ["The crystal is taken as perfectly ordered, and any mixing of its elements on one kind of site, as in a solid solution, would usually lower the conductivity, and greatly if their masses differ widely.", "The conductivity is a mean over directions, for the perfect lattice as it is at 0 K, whether or not that survives to this temperature.", "The force constants were fitted to the forces in 108 randomly displaced supercells, with Born charges found by perturbation theory with r²SCAN.", "The strongest bonds set the cubic forces' share, which says little of a loosely held atom.", "The carriers' medians are weighted by the heat that each mode carries, and that of the free path needn't be the product of the other two. These medians follow whichever modes still carry the heat, so more scattering can raise them.", "The carriers' speed along a direction is only its part that way, and the figures that name no direction are of the mean.", "Branches are counted from the lowest at each wavevector.", "The phonons' mesh has 3,969 wavevectors, and a listed mode's share of the heat is that of all its equivalent wavevectors together. The modes nearest Γ also stand for the longer waves that the mesh misses, so their shares, and those of the lowest frequencies, depend on the mesh.", "Tunnelling between branches is in the conductivity, and is left out of the shares of the heat and of the medians.", "Wavevectors q are in the reciprocal axes of the conventional cell.", "The remaining notes are on the crystal's structure and ground state.", "The gap in r²SCAN is typically 20 to 30% too narrow, by our tests."], "caution": "Some of these results are doubtful; see the notes after them.", "structure": {"cell": {"a": 3.371, "c": 18.539}, "sites": [["K", "3a", 0, 0, 0], ["Lu", "3b", 0, 0, 0.5], ["O", "6c", 0, 0, 0.2281]], "relaxed_in": "r²SCAN", "starting_structure": "a calculated one from the Materials Project"}, "values": {"conductivity_W_per_m_K": 4.5, "conductivity_by_axis_W_per_m_K": {"a": 5.8, "b": 5.8, "c": 2.0}, "isotopically_pure_conductivity_W_per_m_K": 4.6, "conductivity_in_100_nm_grains_W_per_m_K": 3.7, "conductivity_by_axis_within_one_100_nm_grain_W_per_m_K": {"a": 4.8, "b": 4.8, "c": 1.6}, "frequency_below_which_heat_is_carried_in_100_nm_grains_cm-1": {"50%": 103, "90%": 173}, "percent_of_heat_by_the_lowest_three_branches_in_100_nm_grains": 66, "lattice_thermal_diffusivity_mm2_per_s": 1.7, "isochoric_heat_capacity_MJ_per_m3_K": 2.61, "heat_carriers": {"median_free_path_nm": 14, "median_speed_km_per_s": 2.9, "median_lifetime_ps": 4.2, "percent_of_heat_capacity_that_carries_half_the_heat": 2.1}, "heat_carriers_along_the_best_direction": {"median_speed_km_per_s": 2.3, "median_lifetime_ps": 3.9, "percent_of_heat_capacity_that_carries_half_the_heat": 1.4}, "heat_carriers_along_the_worst_direction": {"median_speed_km_per_s": 2.2, "median_lifetime_ps": 6.9, "percent_of_heat_capacity_that_carries_half_the_heat": 0.37}, "frequency_below_which_heat_is_carried_cm-1": {"50%": 88, "90%": 162}, "percent_of_heat_by_frequency_cm-1": {"0 to 50": 25, "50 to 100": 31, "100 to 150": 31, "150 to 200": 7, "200 to 250": 0, "250 to 300": 1, "300 to 350": 2, "over 350": 3}, "percent_of_heat_by_branch": {"1": 15, "2": 28, "3": 28, "4": 16, "5": 5, "6": 1, "7 to 12": 6}, "modes_that_carry_the_most_heat": [{"branch": 3, "at": "q = (1/21, 0, 0)", "equivalent_wavevectors": 6, "frequency_cm-1": 31, "speed_km_per_s": 5.7, "lifetime_ps": 41, "percent_of_heat": 5.3}, {"branch": 2, "at": "q = (1/21, 0, 0)", "equivalent_wavevectors": 6, "frequency_cm-1": 19, "speed_km_per_s": 3.4, "lifetime_ps": 48, "percent_of_heat": 2.3}, {"branch": 2, "at": "q = (1/21, 0, 1/3)", "equivalent_wavevectors": 6, "frequency_cm-1": 27, "speed_km_per_s": 3.2, "lifetime_ps": 33, "percent_of_heat": 1.4}, {"branch": 1, "at": "q = (1/21, 0, 1/3)", "equivalent_wavevectors": 6, "frequency_cm-1": 23, "speed_km_per_s": 2.9, "lifetime_ps": 39, "percent_of_heat": 1.3}, {"branch": 2, "at": "q = (0, 1/21, 1/3)", "equivalent_wavevectors": 6, "frequency_cm-1": 27, "speed_km_per_s": 3.2, "lifetime_ps": 31, "percent_of_heat": 1.3}, {"branch": 3, "at": "q = (0, 1/21, 1/3)", "equivalent_wavevectors": 6, "frequency_cm-1": 38, "speed_km_per_s": 4.6, "lifetime_ps": 14, "percent_of_heat": 1.2}, {"branch": 3, "at": "q = (1/21, 1/21, 1/3)", "equivalent_wavevectors": 12, "frequency_cm-1": 57, "speed_km_per_s": 5.1, "lifetime_ps": 7.2, "percent_of_heat": 1.2}, {"branch": 3, "at": "q = (1/21, 1/21, 0)", "equivalent_wavevectors": 6, "frequency_cm-1": 53, "speed_km_per_s": 5.5, "lifetime_ps": 12, "percent_of_heat": 1.2}], "heat_capacity_weighted_anharmonic_linewidth_percent_of_frequency": 4.5, "cubic_forces_at_classical_thermal_displacements_percent_of_harmonic": 25, "four_phonon_percent_of_heat_carrying_phonons_scattering": 15, "tunnelling_percent_of_conductivity": 5}, "ground_state": {"method": "r²SCAN", "program": "dft", "energy_above_hull_meV_per_atom": 0, "magnetic_order": "none"}, "notes_on_the_results": {"notes": ["The conductivity would be 20% higher without four-phonon scattering, and 3% lower in the relaxation-time approximation.", "Our own correction for the longest sound waves, which phono3py's mesh samples poorly, gives 7% of the conductivity.", "The grains' walls are taken to scatter every phonon. The conductivity in grains includes 0.24 W/(m K) of tunnelling, which was calculated again with the walls' scattering added to the modes' widths. The values by axis within one grain include tunnelling.", "Tunnelling isn't calculated again for the mean values without four-phonon scattering and with one isotope of each element, but is held at 0.24 W/(m K).", "By the fitted force constants, the lowest optical mode at Γ is 104 cm⁻¹, moving the atoms mostly perpendicular to c, with 82% of its kinetic energy on K and 18% on Lu; and the lowest mode of the waves that double the cell, at q = (0, 0, 3/2), is 45 cm⁻¹, moving the atoms mostly perpendicular to c, with 89% of its kinetic energy on Lu and 11% on O. A mode can be low because its atoms are heavy, so these shares needn't show which atom is held most loosely.", "At 600 K its phonons are strongly damped. Heat then also shifts their frequencies, which is left out, and can change the value by a third or more.", "A separate calculation of its harmonic spectrum, by frozen waves, found no imaginary mode at its own wavevectors."]}, "run_times": {"this_property": ["Drawing of randomly displaced supercells: 1 s on 4 vCPUs (AMD EPYC).", "r²SCAN single point, 112 runs: from 7 s (16 atoms, 2×2×2 k-mesh) to 50 s (32 atoms, 18 k-points) on 4 vCPUs (Intel Xeon), summing to 31 min.", "r²SCAN DFPT permittivity and Born charges with their ground state (4 atoms, 196 k-points, further k-points of its own for the field's response): 18 s on 4 vCPUs (Intel Xeon).", "phono3py and FourPhonon, phonon Boltzmann transport with three-phonon scattering and randomly sampled four-phonon processes, after a fit of force constants to given forces (4 atoms, 3,969 three-phonon q-points): 3.4 min on 16 vCPUs (AMD EPYC).", "Together these used 3.0 vCPU-hours."]}}